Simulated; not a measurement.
{"formula": "YAgGa", "space_group": "C2/m", "property": "orbital make-up of the electronic states", "method": {"name": "r²SCAN, with Löwdin's projections of the states", "program": "our DFT code", "known_error": "In our tests on 61 crystals, our DFT code and VASP agreed within 0.05 eV on a centre and 1 point on a share nine times in ten, but another choice of orbitals often changes a share by 10 to 60% of itself, and typically moves a centre by 0.1 eV, or by 0.3 for an early metal's d and 0.7 for a metal's p."}, "notes": ["Our DFT code projects the states on free atoms' orbitals, made orthogonal by Löwdin's method, and our own script averages over energy, so counts and shares are approximate.", "A shell's centre is the mean energy of the middle 80% of its filled states, over all its element's atoms, and its marks are the means around their 10% and 90% points. Its count includes its share of the bonds, so a formally empty shell has one too.", "Energies are from the Fermi level, and states are counted down to −12 eV, or −17 for Y 4d, Ga 4s and Ga 4p. A shell may have gaps between its marks, so its centre is a mean and needn't be a level. Weight in a distant band can pull a mark far out, and the centre too.", "Densities of states are of both spins, and are converged to about 5%, except beside narrow peaks and in dips. Those at the Fermi level are averaged over about 0.1 eV, so beside a steep edge they take in its tail.", "The rest of the states lies in shells that aren't named, such as most elements' outer s, or in no orbital, as between the atoms. Most metals' empty p shells aren't projected on, so their neighbours' counts and shares take in part of that weight.", "The d shell of Y is wide enough to take in part of the neighbours' states, so its weight in the filled states and at the Fermi level can be too high."], "caution": "The crystal's structure or ground state is in some doubt; see the notes after the results.", "structure": {"cell": {"a": 10.501, "b": 4.504, "c": 7.184, "beta": 132.12}, "sites": [["Y", "4i", 0.0345, 0, 0.2905], ["Ag", "4i", 0.3269, 0, 0.2783], ["Ga", "4i", 0.3421, 0, 0.8835]], "relaxed_in": "r²SCAN", "starting_structure": "a calculated one from the Materials Project"}, "values": {"filled_shells": {"Y 4d": {"electrons_per_atom": 2.0, "centre_eV": -2.14, "lower_mark_eV": -6.2, "upper_mark_eV": -0.3}, "Ag 4d": {"electrons_per_atom": 9.7, "centre_eV": -5.24, "lower_mark_eV": -5.9, "upper_mark_eV": -4.4}, "Ga 4s": {"electrons_per_atom": 1.2, "centre_eV": -6.59, "lower_mark_eV": -8.4, "upper_mark_eV": -2.3}, "Ga 4p": {"electrons_per_atom": 2.6, "centre_eV": -2.34, "lower_mark_eV": -5.9, "upper_mark_eV": -0.4}}, "states_at_the_fermi_level_per_eV_per_atom": 0.43, "mean_states_per_eV_per_atom_in_ranges_from_the_fermi_level": {"−1.5 to 0 eV": 0.58, "−0.3 to 0 eV": 0.52, "0 to 0.3 eV": 0.39, "0 to 1.5 eV": 0.49}, "shares_at_the_fermi_level_percent": {"Y 4d": 52, "Ga 4p": 32, "Ag 4d": 4, "Ga 4s": 2, "the rest": 11}, "states_at_the_fermi_level_per_eV_per_atom_of_its_element": {"Y 4d": 0.67, "Ag 4d": 0.051, "Ga 4s": 0.024, "Ga 4p": 0.41}}, "ground_state": {"method": "r²SCAN", "program": "our DFT code", "energy_above_hull_meV_per_atom": 29, "magnetic_order": "none"}, "notes_on_the_results": {"notes": ["Within 1.5 eV of the Fermi level the density of states, per eV and atom and averaged over about 0.1 eV, is highest (0.76) at +0.70 eV. It stays above half of that from −1.68 to +1.23 eV, which reaches beyond those 1.5 eV. Within 1.5 eV of the Fermi level it is lowest (0.32) at the upper end of that range.", "The remaining notes are on the crystal's structure and ground state.", "The crystal lies 29 meV per atom above another structure of this formula, one built by analogy with a form of CeAgGa, in space group Imm2."]}, "run_times": {"this_property": ["Our DFT code, r²SCAN single point with density of states (6 atoms, 9×9×9 k-mesh, 17×17×17 k-mesh for the density of states): 19 s on 16 vCPUs (AMD EPYC)."]}}